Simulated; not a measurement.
{"formula": "TaIr7", "space_group": "Fm-3m", "property": "relaxed structure and formation energy", "method": {"name": "r²SCAN", "program": "dft", "known_error": "On alloys and other crystals with few anions or none in our tests, it missed measured formation enthalpies by 0.05 eV per atom and volumes by 1.5% on average."}, "notes": ["A learned potential took the relaxation's first steps, and DFT finished it. No distortion of lower symmetry was looked for, except any that an order of spins or orbitals brings, so the crystal may be unstable against one.", "The values with spin–orbit coupling rest on a further run, with no atom moved. All the others leave it out.", "The hull is built from a list of measured and predicted phases of these elements, in the same method. Most of those were relaxed by a learned potential and then loosely by DFT, which in a few left the potential's cell as it was.", "In our tests the cohesive energies of 22 transition metals missed by 0.4 eV per atom on average, and a compound carries its elements' errors in proportion.", "The states at the Fermi level are averaged over about 0.1 eV.", "A label such as Ir1 counts that element's sites, in the structure's order.", "The formation energy is relative to bcc Ta and fcc Ir.", "Our list of phases has no other structure of this formula, so none was compared."], "values": {"formation_energy_eV_per_atom": -0.332, "energy_above_hull_meV_per_atom": 44, "cohesive_energy_eV_per_atom": 7.56, "band_gap_eV": 0.0, "states_at_fermi_level_per_eV_per_atom": 0.75, "unenhanced_sommerfeld_coefficient_mJ_per_K2_per_mol_of_atoms": 1.76, "density_g_per_cm3": 21.81, "volume_Å3_per_atom": 14.52, "magnetic_order": "none", "formation_energy_with_spin_orbit_eV_per_atom": -0.329, "band_gap_with_spin_orbit_eV": 0.0, "states_at_fermi_level_with_spin_orbit_per_eV_per_atom": 0.75, "dimensions_of_bonding": 3, "is_polar": false, "nearest_neighbours_Å": {"Ir–Ir": 2.74, "Ta–Ir": 2.74}, "neighbours": {"Ta": "12 Ir at 2.74 Å [cuboctahedron]", "Ir1": "12 Ir at 2.74 Å [cuboctahedron]", "Ir2": "2 Ta at 2.74 Å and 10 Ir at 2.74 Å [cuboctahedron]"}, "lowest_mixture_of_other_formulas": [{"formula": "TaIr3", "space_group": "Pm-3m", "share_of_atoms": 0.5, "formation_energy_eV_per_atom": -0.751, "structure_is_from": "the Materials Project"}, {"formula": "Ir", "share_of_atoms": 0.5}], "energy_above_that_mixture_meV_per_atom": 44}, "structure": {"cell": {"a": 7.746}, "sites": [["Ta", "4a", 0, 0, 0], ["Ir", "4b", 0.5, 0.5, 0.5], ["Ir", "24d", 0, 0.25, 0.25]], "relaxed_in": "r²SCAN", "before_relaxation": {"source": "a calculated one from the Alexandria database", "space_group": "Fm-3m", "cell": {"a": 7.799}, "sites": [["Ta", "4a", 0, 0, 0], ["Ir", "4b", 0.5, 0.5, 0.5], ["Ir", "24d", 0, 0.25, 0.25]]}}, "notes_on_the_results": {"notes": ["No lower state came from starting with parallel or opposed spins."]}, "run_times": {"relaxation_and_ground_state": ["The learned potential PET-MAD, first guess at the structure, which DFT may not use (8 atoms): 16 s on 4 vCPUs (AMD EPYC).", "r²SCAN single point, 14 runs (8 atoms): from 4 s (432 k-points, light settings) to 97 s (7×7×7 k-mesh, spin-polarised, light settings) on 4 vCPUs (Intel Xeon), summing to 9.0 min.", "r²SCAN single point, 2 runs (16 atoms, spin-polarised, light settings): 18 s (216 k-points) and 18 s (256 k-points) on 16 vCPUs (Intel Xeon).", "r²SCAN relaxation (8 atoms, 7×7×7 k-mesh, 5 steps): 67 s on 4 vCPUs (Intel Xeon).", "r²SCAN single point with band energies (8 atoms, 7×7×7 k-mesh, bands at 72 k-points): 13 s on 4 vCPUs (Intel Xeon).", "r²SCAN single point with density of states (8 atoms, 6×6×6 k-mesh, 12×12×12 k-mesh for the density of states): 8 s on 4 vCPUs (Intel Xeon).", "r²SCAN+SOC single point with density of states (8 atoms, 6×6×6 k-mesh, 12×12×12 k-mesh for the density of states): 34 s on 16 vCPUs (Intel Xeon).", "Together these used 62 vCPU-minutes."]}}